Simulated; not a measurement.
{"formula": "TiRuPtCu", "space_group": "Pmmm", "property": "optical response and colour of a metal", "method": {"name": "r²SCAN", "program": "dft", "known_error": "In our tests on 21 metals, its reflectance near 633 nm missed the measured one by 4 percentage points in the median, but by 19 to 28 in copper, TiN and AuAl₂, and in an earlier test by 38 in VN."}, "notes": ["The spectrum is that of independent particles, without local fields or spin–orbit coupling. The free electrons' damping isn't calculated, but taken as 0.1 eV. The transitions between bands are smeared by 0.1 eV, and their lifetimes, which would smooth peaks and dips, are left out.", "A reflectance is a flat surface's at normal incidence, and the colour is that of its mirror reflection in daylight. They and ε are means over polarisations. The film is free-standing and has that mean ε, and the sunlight is AM1.5G. The sphere is far smaller than the wavelength, and a value for a range is a mean over photon energy.", "r²SCAN puts the filled d bands of Cu too high, so any transitions from them begin too low, in a true metal by some tenths of an eV. These are the figures of the magnetic order that is given, and can change much with that order. The plasma energy and colour can be far off if the moments are false.", "The lowest plasmon is taken as the first energy at which ε₁ rises through zero with an ε₂ under 2, or under 5 if that zero is sharp. The strongest peak of energy loss can lie far higher. Over 8 eV ε₁ often grazes zero, so the plasmon can be many eV wide, and another zero could have counted. Its energy hasn't been tested against measurement.", "The remaining notes are on the crystal's structure and ground state.", "The magnetic orders were compared without spin–orbit coupling, which is strong on Ru, and can change which is lowest."], "caution": "The crystal's structure or ground state is in some doubt; see the notes after the results.", "structure": {"cell": {"a": 3.51, "b": 3.868, "c": 4.065}, "sites": [["Ti", "1a", 0, 0, 0], ["Ru", "1f", 0.5, 0.5, 0], ["Pt", "1d", 0.5, 0, 0.5], ["Cu", "1g", 0, 0.5, 0.5]], "relaxed_in": "r²SCAN", "starting_structure": "a calculated one from the Alexandria database"}, "values": {"unscreened_plasma_energy_of_free_electrons_eV": 4.12, "least_unscreened_plasma_energy_over_polarisations_eV": 3.33, "polarisation_of_plasmon_and_onset": "along c", "lowest_plasmon_eV": 22.4, "interband_onset_eV": null, "reflectance_percent": {"450 nm": 66, "550 nm": 65, "633 nm": 63, "650 nm": 62}, "permittivity_at_633_nm": {"ε1": 14, "ε2": 45}, "interband_ε2": {"0.5 eV": 42, "0.75 eV": 31, "1 eV": 32, "1.25 eV": 33, "1.5 eV": 37, "2 eV": 46, "3 eV": 25, "5 eV": 8.2}, "colour_CIELAB": {"L*": 85, "a*": -2, "b*": -1, "C*": 2}, "sunlight_absorbed_by_an_opaque_piece_percent": 38, "daylight_through_a_10_nm_film_percent": 8, "width_of_hyperbolic_range_eV": 0.0, "absorption_of_a_small_sphere_in_water_um2_per_um3": {"400 to 700 nm": 7.4, "700 to 1350 nm": 2.9}, "mean_interband_ε2_from_800_to_2500_nm": 34}, "ground_state": {"method": "r²SCAN", "program": "dft", "energy_above_hull_meV_per_atom": 94, "magnetic_order": "ferromagnetic"}, "notes_on_the_results": {"notes": ["The free electrons' plasma energy is 4.12 eV (3.3 along a, 4.0 along b and 4.9 along c). The plasmon is given for light polarised along c, where the crystal conducts best. That polarisation's ε₁ first rises through zero at 0.94 eV, but with an ε₂ of 31 that is too damped to count as a plasmon. The lowest zero that is sharp, or has little loss, is the plasmon at 22.40 eV.", "Up to 8 eV, the mean ε₂ of the transitions between bands has a local peak of 46 at 2.1 eV. For light polarised along c, the ε₂ of the transitions between bands is already over 1 at 0.3 eV, the lowest energy that is looked at, so no onset is given. A clear window, in which it stays under 1 just above the plasmon, is looked for only where the plasmon lies under 5 eV.", "At 633 nm, depending on the polarisation, it reflects 66% along a, 63% along b and 60% along c, a contrast of 6 points.", "The absorption of a small sphere of it in water has no strong, clear peak between 0.5 and 5 eV, but rises to 61 μm² per μm³ by 5 eV. The sphere's plasmon needs ε₁ near −3.5 and a small ε₂.", "From 0.49 eV to 0.94 eV, ε₁ is negative for one polarisation and positive for another, and that is the widest of several such stretches. But to count as hyperbolic it has to be larger in size than ε₂ in both, and no such range is 0.05 eV wide. Within that stretch it comes nearest at 0.75 eV, where ε is 19 + 36i along a, 10 + 37i along b and −18 + 32i along c.", "The remaining notes are on the crystal's structure and ground state.", "DFT often gives a metal weak moments that the real one lacks, so this one's may not be real."]}, "run_times": {"this_property": ["r²SCAN single point with independent-particle optics (4 atoms, 3,744 k-points, 1,872-point k-mesh for the optics, 66 bands, k·p interpolation between the k-points, spin-polarised): 82 s on 16 vCPUs (Intel Xeon)."]}}